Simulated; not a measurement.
{"formula": "KSn2(PO4)3", "space_group": "R-3c", "property": "phonon spectrum", "method": {"name": "harmonic phonons by finite displacements in r²SCAN", "program": "Our DFT code for the forces and phonopy 4.13 for the interpolation, with our own scripts for the force constants and sums", "known_error": "In our tests of r²SCAN, 11 of 136 crystals with a measured structure had an imaginary mode, and in 7 crystals whose lowest mode was at 20i to 73i cm⁻¹, VASP's lay within 9 cm⁻¹ of it."}, "notes": ["The force constants are from frozen waves at 4 distinct wavevectors, on a superlattice that is at least 17 Å across.", "The LO–TO splitting is from Born charges and ε∞ found by perturbation theory in our DFT code with r²SCAN.", "The optical frequencies at Γ are without the shift of the longitudinal modes.", "The zone's boundary is listed only where a wave doubles the cell.", "The dispersion's lines are in the reciprocal axes of the conventional cell, and run from Γ up to the wave that doubles the primitive cell. A point with * is interpolated, which is least sure for the lowest branches, and can make a real mode imaginary. At ζ = 0 the longitudinal modes have their shift for that direction. Only the lowest and the highest modes are listed, and … stands for the rest.", "A negative frequency is an imaginary one.", "Wavevectors q are in the reciprocal axes of the conventional cell.", "The values leave out spin–orbit coupling.", "The remaining notes are on the crystal's structure and ground state.", "The gap in r²SCAN is typically 20 to 30% too narrow, by our tests."], "caution": "Some of these results are doubtful; see the notes after them.", "values": {"has_imaginary_modes": true, "most_imaginary_frequency_cm-1": -82, "most_imaginary_at": "Γ", "highest_frequency_cm-1": 1233, "optical_frequencies_at_gamma_cm-1": [-82, 51, 51, 67, 67, 79, 79, 89, 107, 107, 109, 109, 115, 129, 129, 142, 162, 165, 165, 170, 170, 170, 172, 172, 179, 186, 186, 188, 191, 199, 202, 202, 212, 225, 227, 227, 247, 247, 248, 280, 297, 297, 299, 299, 300, 340, 340, 366, 369, 369, 377, 383, 383, 394, 394, 418, 426, 428, 428, 438, 441, 441, 448, 529, 529, 531, 531, 545, 546, 546, 552, 555, 563, 563, 568, 619, 635, 635, 650, 650, 662, 1017, 1017, 1020, 1020, 1057, 1057, 1057, 1063, 1063, 1070, 1070, 1070, 1070, 1074, 1075, 1075, 1077, 1091, 1091, 1104, 1109, 1207, 1219, 1220], "highest_longitudinal_frequency_at_gamma_cm-1": 1233, "frequencies_at_zone_boundary_cm-1": {"q = (0, 0, 3/2)": [-54, -54, 44, 44, 44, 44, 95, 95, 95, 95, 110, 110, 110, 110, 125, 125, 125, 125, 131, 131, 155, 155, 166, 166, 175, 175, 175, 175, 191, 191, 201, 201, 201, 201, 204, 204, 222, 222, 222, 222, 234, 234, 291, 291, 312, 312, 312, 312, 349, 349, 349, 349, 388, 388, 388, 388, 397, 397, 425, 425, 435, 435, 435, 435, 445, 445, 537, 537, 537, 537, 547, 547, 547, 547, 549, 549, 561, 561, 643, 643, 643, 643, 647, 647, 1033, 1033, 1033, 1033, 1041, 1041, 1041, 1041, 1066, 1066, 1069, 1069, 1069, 1069, 1090, 1090, 1090, 1090, 1104, 1104, 1203, 1203, 1223, 1223], "q = (1/2, 0, 1/2)": [-38, -38, 51, 51, 58, 58, 79, 79, 88, 88, 102, 102, 103, 103, 113, 113, 138, 138, 144, 144, 158, 158, 163, 163, 167, 167, 171, 171, 193, 193, 196, 196, 202, 202, 207, 207, 212, 212, 224, 224, 237, 237, 303, 303, 308, 308, 322, 322, 350, 350, 363, 363, 366, 366, 390, 390, 403, 403, 409, 409, 434, 434, 438, 438, 445, 445, 532, 532, 540, 540, 543, 543, 547, 547, 555, 555, 563, 563, 632, 632, 640, 640, 658, 658, 1028, 1028, 1035, 1035, 1041, 1041, 1049, 1049, 1067, 1067, 1070, 1070, 1079, 1079, 1086, 1086, 1088, 1088, 1097, 1097, 1205, 1205, 1220, 1220], "q = (0, 1/2, 1)": [-25, 26, 54, 57, 60, 63, 64, 74, 82, 82, 86, 88, 100, 109, 112, 113, 120, 122, 130, 134, 139, 151, 156, 160, 165, 173, 182, 184, 184, 195, 202, 206, 209, 209, 212, 217, 226, 227, 236, 237, 245, 250, 292, 295, 301, 303, 320, 323, 326, 355, 359, 366, 369, 374, 389, 392, 393, 393, 409, 411, 438, 439, 439, 440, 442, 443, 529, 532, 534, 538, 546, 548, 549, 551, 554, 557, 560, 566, 629, 637, 641, 645, 653, 655, 1017, 1021, 1035, 1049, 1051, 1056, 1057, 1060, 1066, 1068, 1068, 1070, 1072, 1075, 1075, 1077, 1085, 1088, 1093, 1099, 1198, 1211, 1216, 1226]}, "dispersion_cm-1": {"(ζ, 0, 0)": {"ζ = 0": [-82, 0, 0, 0, 51, 51, 67, 67, 79, 81, 89, 107, 108, 109, 109, 115, 129, 129, 142, 162, "…", 1109, 1204, 1207, 1219, 1220], "ζ = 3/4*": [-55, -13, 40, 52, 53, 60, 67, 78, 92, 96, 98, 102, 104, 104, 114, "…", 1103, 1195, 1211, 1216, 1226], "ζ = 3/2": [-25, 26, 54, 57, 60, 63, 64, 74, 82, 82, 86, 88, 100, 109, 112, "…", 1099, 1198, 1211, 1216, 1226]}, "(ζ, ζ, 0)": {"ζ = 0": [-82, 0, 0, 0, 51, 51, 67, 67, 79, 81, 89, 107, 108, 109, 109, 115, 129, 129, 142, 162, "…", 1109, 1204, 1207, 1219, 1220], "ζ = 1/3*": [-37, -28, 36, 46, 51, 61, 75, 75, 81, 85, 89, 103, 107, 109, 111, "…", 1098, 1201, 1213, 1214, 1224], "ζ = 1/2": [-25, 26, 54, 57, 60, 63, 64, 74, 82, 82, 86, 88, 100, 109, 112, "…", 1099, 1198, 1211, 1216, 1226]}, "(0, 0, ζ)": {"ζ = 0": [-82, 0, 0, 0, 51, 51, 67, 67, 79, 79, 90, 107, 107, 109, 109, 115, 129, 129, 142, 163, 165, 165, 170, 170, 170, 172, 172, "…", 1109, 1183, 1207, 1220, 1233], "ζ = 3/4*": [-77, 33, 33, 46, 60, 60, 61, 61, 76, 89, 89, 99, 99, 116, 116, 135, 140, 140, 142, 145, 145, 161, 162, 162, "…", 1106, 1189, 1211, 1217, 1231], "ζ = 3/2": [-54, -54, 44, 44, 44, 44, 95, 95, 95, 95, 110, 110, 110, 110, 125, 125, 125, 125, 131, 131, 155, 155, 166, 166, 175, 175, 175, 175, 191, 191, 201, 201, 201, 201, 204, 204, 222, 222, 222, 222, 234, 234, 291, 291, "…", 1069, 1069, 1069, 1069, 1090, 1090, 1090, 1090, 1104, 1104, 1203, 1203, 1223, 1223]}}, "density_of_states": {"bin_width_cm-1": 100, "percent_of_modes": [9, 18, 12, 13, 8, 11, 6, 0, 0, 0, 18, 1, 3], "percent_imaginary": 1.5}, "mean_frequency_cm-1": null, "zero_point_energy_meV_per_atom": null, "vibrational_entropy_J_per_K_mol_atoms": null, "isochoric_heat_capacity_J_per_K_mol_atoms": null}, "structure": {"cell": {"a": 8.552, "c": 23.658}, "sites": [["K", "6b", 0, 0, 0], ["Sn", "12c", 0, 0, 0.1513], ["P", "18e", 0.2883, 0, 0.25], ["O", "36f", 0.0252, 0.1944, 0.9035], ["O", "36f", 0.0556, 0.2188, 0.1984]], "relaxed_in": "r²SCAN", "starting_structure": "a calculated one from the Materials Cloud three-dimensional crystals database, as copied in the data set Massive Atomic Diversity"}, "ground_state": {"method": "r²SCAN", "program": "our DFT code", "energy_above_hull_meV_per_atom": 8, "magnetic_order": "none"}, "notes_on_the_results": {"notes": ["There are imaginary modes at 4 of the 4 wavevectors that were calculated. The lowest calculated mode is 82i cm⁻¹ at Γ. It has 96% of its kinetic energy on O, and moves the atoms mostly perpendicular to c. O moves furthest. So the crystal would distort at 0 K, unless zero-point motion prevents it. Heat can make such a structure stable, which harmonic phonons can't show.", "The sums over the modes don't count as values, since they need every mode to be real. With every imaginary mode, which is 1.5% of all, taken as a real one of the same size, the sums over the zone give a mean frequency of 478 cm⁻¹, a zero-point energy of 89.0 meV per atom, and at 298 K an entropy of 18.9 and a heat capacity of 16.6 J/(K·mol of atoms). The lowest gap in the spectrum runs from 250 to 280 cm⁻¹.", "The remaining notes are on the crystal's structure and ground state.", "The crystal lies 8 meV per atom above another structure of this formula, a measured one (COD 2230978) in space group R-3."]}, "run_times": {"this_property": ["Our DFT code, r²SCAN single point (36 atoms, 32 k-points): 20 s on 4 vCPUs (AMD EPYC).", "Our DFT code, r²SCAN single point, 85 runs: from 10 s (36 atoms, 32 k-points) to 34 s (72 atoms, 16 k-points) on 16 vCPUs (AMD EPYC), summing to 32 min.", "Our DFT code, r²SCAN DFPT permittivity and Born charges with their ground state (36 atoms, 25 k-points, further k-points of its own for the field's response): 23 s on 16 vCPUs (AMD EPYC).", "phonopy, phonon spectrum and thermal properties from given force constants (36 atoms): 11 s on 4 vCPUs (AMD EPYC).", "phonopy, phonon density of states from given force constants (36 atoms): 5 s on 4 vCPUs (AMD EPYC).", "phonopy, phonon dispersion from given force constants (36 atoms): 2 s on 4 vCPUs (AMD EPYC).", "Together these used 8.8 vCPU-hours."]}}